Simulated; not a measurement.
{"step": "C2H5* + O* → CH3CH* + OH*", "face": "Ru(0001)", "about": "Part of a network of reactions for the thermal atomic layer deposition of Ru on itself. The slab was cut from the crystal at rev-vdW-DF2's lattice (a = 2.711, c = 4.276 Å), and is 6.4 Å thick, with its lowest 50% of atoms held. In rev-vdW-DF2's tests of this slab with Cl, CO and an adatom, a finer k-mesh than the energies' moved an energy of adsorption by up to 0.01 eV (0.5%), a wider cell (where the site was the same) by 0.01 eV (0.6%), and more held layers by 0.07 eV (3.3%), where the percentages are of those energies' mean size.", "method": "Plane-wave PAW DFT in our DFT code. rev-vdW-DF2 made the structures and vibrations, from starts that learned potentials proposed, and r²SCAN+rVV10, optB88-vdW and RPBE are single points on those structures. optB88-vdW is close kin to rev-vdW-DF2, so their agreement shows little, and RPBE has no dispersion, so it binds large fragments too weakly. A star marks what is adsorbed. Each fragment is alone in its cell on a clean face, where a film that grows is crowded and rough. Energies are electronic, with no zero-point energy unless they say so. The slab is Ru64, with its lowest 32 atoms held, in a cell of 1.02 nm² by 22.5 Å, with a dipole correction. Its k-mesh is 2×2 shifted for structures and 3×3 shifted for energies, which are extrapolated from a Gaussian smearing of 0.2 eV. Each energy had a search for lower electronic states. rev-vdW-DF2's also tested for a magnet, and the other methods have spin only where it found one. Wavenumbers are with the slab held still, so by the reduced mass the stretch of a bond to one of its atoms is too low, by up to about half where that atom is much the lighter. Reactants and products are each at their lowest found, and apart, from runs that aren't among those timed here. Atoms count as bonded within 1.22 times the sum of their covalent radii plus 0.1 Å, and hollows of different stacking aren't told apart.", "search": "The learned potential PET-MAD began 18 scans and 40 guesses with the bonds half made, and refined the lowest, which it also tried at 24 other places. Another learned potential climbed from 32 copies of the lowest tops. DFT tried 3 of the lowest paths, and a lower one may exist. Moves between sites and conformers are taken to be faster than the step. One calculator jumped between all these structures, which is the likely cause of any warning on its trajectory's energy.", "known_errors": ["Against 15 barriers of small molecules on Ru, Rh, Ir and NiAl, derived from measurements (three are those of functionals that match molecular beams, one of them RPBE), the mean absolute error was 0.41 eV (46% of the mean size) in rev-vdW-DF2, 0.50 (55%) in r²SCAN+rVV10, 0.35 (39%) in optB88-vdW and 0.16 (18%) in RPBE. On average rev-vdW-DF2 put the 7 from the gas 0.56 eV (77%) too low, the 5 splittings on the surface 0.29 eV (31%) too low and the 3 recombinations 0.28 eV (22%) too high. In rev-vdW-DF2, 29 differences between them of over 0.2 eV (0.87 on average) were 58% off, and 86% had the right sign. So rev-vdW-DF2 missed our pass mark (0.2 eV and 25%, with differences under 50% off and 85% right in sign). RPBE met it. Trends between faces are barely tested. No measured case had a halogen, a precursor or a large ligand, or was on Mo or a silicide.", "A random 162 steps were searched again on PET-MAD alone, about three times as hard and from another seed. In rev-vdW-DF2 its top was over 0.1 eV lower (about 14% of a typical barrier) in 24, and that much higher in 11. Only 10 of the lower ones were converged saddles that lead to the products, and those were at most 0.5 eV lower.", "As a test of the program alone, VASP made r²SCAN+rVV10 single points on the same structures for 1099 steps of smaller fragments without spin. Its barriers differed from our DFT code's by a mean 0.004 eV (0.6% of their mean size), and by at most 0.03."], "outcome": "The top is a saddle that was converged on DFT's forces, with a negative curvature along its mode. DFT relaxations from its two sides gave the structures before and after it. Those could stop at 0.05 eV/Å, so either may be a shelf and no true minimum.", "top_above_the_reactants_eV": {"rev-vdW-DF2": 1.36, "r²SCAN+rVV10": 1.45, "optB88-vdW": 1.43, "RPBE": 1.38, "range": "0.09 eV, 6% of their mean size (0.09 eV without RPBE)"}, "reaction_energy_eV": {"rev-vdW-DF2": 0.28, "r²SCAN+rVV10": 0.31, "optB88-vdW": 0.31, "RPBE": 0.28, "range": "0.03 eV, 10% of their mean size (0.03 eV without RPBE)", "signs": "agree"}, "rates": {"about": "By transition-state theory, at kT/h over the highest in free energy of the top and the two sides, with no tunnelling, diffusion or count of equivalent paths. Where two fragments meet, a constant is per site, and is to be multiplied by both coverages. The adsorbate's atoms vibrate harmonically on a rigid slab, with imaginary modes and those under 50 cm⁻¹ raised to that, which understates the entropy of what is loosely bound.", "°C": [200, 300, 400], "forward": {"rev-vdW-DF2_zero_point_change_to_the_top_eV": -0.15, "rev-vdW-DF2_prefactor_over_the_top_at_300_°C_per_s": "8.9e+12", "log10_rate_constant_per_s": {"rev-vdW-DF2": [0.0, 2.3, 4.0], "r²SCAN+rVV10": [-0.9, 1.5, 3.3], "optB88-vdW": [-0.7, 1.7, 3.5], "RPBE": [-0.2, 2.1, 3.8], "range": [0.9, 0.8, 0.7], "range_without_RPBE": [0.9, 0.8, 0.7]}}, "backward": {"rev-vdW-DF2_zero_point_change_to_the_top_eV": -0.1, "rev-vdW-DF2_prefactor_over_the_top_at_300_°C_per_s": "3.8e+12", "log10_rate_constant_per_s": {"rev-vdW-DF2": [2.1, 3.9, 5.2], "r²SCAN+rVV10": [1.5, 3.4, 4.8], "optB88-vdW": [1.7, 3.6, 4.9], "RPBE": [1.9, 3.7, 5.1], "range": [0.6, 0.5, 0.4], "range_without_RPBE": [0.6, 0.5, 0.4]}}}, "in_rev-vdW-DF2": {"apart": {"C2H5*": "C to 3 Ru; H to 1 Ru (×2)", "O*": "O to 3 Ru", "CH3CH*": "C to 3 Ru; H to 1 Ru", "OH*": "O to 3 Ru"}, "along_the_path": {"before": {"eV_against_the_top_on_the_structures_mesh": -1.3, "parting_C1–H2_Å": 1.1, "forming_H2–O8_Å": 3.46, "bonded": "C to 2 Ru; H to 1 Ru; O to 3 Ru"}, "top": {"eV_against_the_top_on_the_structures_mesh": 0.0, "parting_C1–H2_Å": 1.55, "forming_H2–O8_Å": 1.29, "bonded": "C to 3 Ru; H to 1 Ru (×2); O to 3 Ru"}, "after": {"eV_against_the_top_on_the_structures_mesh": -1.02, "parting_C1–H2_Å": 4.37, "forming_H2–O8_Å": 0.97, "bonded": "C to 3 Ru; H to 1 Ru; O to 3 Ru"}}, "at_the_top": {"bonds_to_the_slab_Å": {"C1–Ru(s)": [2.15, 2.16, 2.31], "H2–Ru(s)": [1.83], "H3–Ru(s)": [1.87], "O8–Ru(s)": [2.05, 2.1, 2.17]}, "own_bonds_Å": {"C1–H3": 1.19, "C1–C4": 1.53, "C4–H5": 1.1, "C4–H6": 1.1, "C4–H7": 1.1}, "bader_charge_e": -0.98, "bader_charges_e": {"C1": -0.48, "H2": 0.34, "H3": -0.03, "C4": 0.04, "H5": 0.02, "H6": 0.03, "H7": 0.01, "O8": -0.91}, "work_function_eV": {"clean": 5.3, "with_it": 4.83}, "d_band_centre_of_the_bonded_atoms_when_clean_eV": -1.46, "largest_move_of_a_slab_atom_Å": 0.1, "wavenumbers_cm-1": "1509i 108 142 171 255 295 299 337 414 443 617 932 976 981 991 1341 1414 1418 1459 1539 2029 2911 2979 3012", "structure_Å": "C1 0.00 0.00 1.61; H2 -0.71 1.37 1.75; H3 -1.06 -0.51 1.81; C4 0.66 -0.07 2.99; H5 1.62 0.47 2.98; H6 0.86 -1.12 3.27; H7 0.02 0.37 3.77; O8 -1.55 2.29 1.40; Ru(s) -1.43 -0.87 0.02; Ru(s) -0.02 1.51 0.06; Ru(s) 1.26 -0.81 0.07; Ru(s) -2.88 1.50 0.05; Ru(s) -1.44 3.91 0.07"}}, "run_times": ["a search for a fragment's poses with the learned potential PET-MAD (71 atoms): 97 s on 16 vCPUs (AMD EPYC).", "a search for a step's saddles with the learned potential PET-MAD (72 atoms): 1,168 s on 16 vCPUs (AMD EPYC).", "rev-vdW-DF2 search for a saddle and its ends in our DFT code, with the learned potential PET-MAD choosing the steps (72 atoms): 598 s on 16 vCPUs (AMD EPYC).", "rev-vdW-DF2 relaxation of a slab in our DFT code (64 atoms): 29 s on 16 vCPUs (AMD EPYC).", "rev-vdW-DF2 single point on a slab in our DFT code, with a search for lower electronic states, 3 runs (64 to 72 atoms): 16 to 310 s each on 16 vCPUs (AMD EPYC).", "r²SCAN+rVV10 single point on a slab in our DFT code, with a search for lower electronic states, 2 runs (64 to 72 atoms): 130 to 131 s each on 16 vCPUs (AMD EPYC).", "optB88-vdW single point on a slab in our DFT code, with a search for lower electronic states, 2 runs (64 to 72 atoms): 32 to 64 s each on 16 vCPUs (AMD EPYC).", "RPBE single point on a slab in our DFT code, with a search for lower electronic states, 2 runs (64 to 72 atoms): 24 to 45 s each on 16 vCPUs (AMD EPYC).", "searches for saddles and their ends with a learned potential, and not DFT (72 atoms): 20 s on one shared H100.", "rev-vdW-DF2 force constants of an adsorbate by finite differences in our DFT code, 2 runs (72 atoms): 268 to 270 s each on 16 vCPUs (AMD EPYC)."]}